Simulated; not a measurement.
{"material": "Tl(0001) on YOF(0001) (rhombohedral oxyfluoride structure)", "family": "metal films on oxides and halides", "design": {"metal": "Tl(0001)", "substrate": "YOF(0001)"}, "interface": "Tl(0001) on YOF(0001) (rhombohedral oxyfluoride structure)", "metal_structure": "hcp", "model": "A clean film on a clean face, at 0 K. It is strained to a common cell with at least six of its atoms to a layer, and never to a smaller one or a multiple of that, even where the two lattices match, so it usually meets the face at many different sites. The work of adhesion is the work to part them, or twice the metal's surface energy if that is less. The contact angle follows from it by the Young–Dupré equation.", "method": "r²SCAN+rVV10 with PAW at 450 eV, in the DFT code. The learned potential PET-MAD searched for the face's reconstruction and the film's placing, and DFT relaxed the lowest that it found, with the ceramic's lower half held and the film's outer layers rigid. There is no dipole correction. Each material's crystal and surface energy, and an insulator's band edges, were calculated once beforehand, and aren't among this design's timed runs.", "check_against_measurements": {"summary": "The work of adhesion was compared with published wetting, mostly read at second hand (Harding 1970, Ogino 1973, Li 1992, Gladkikh 2015, and others). Nearly all is of liquid drops, whose works were divided by 0.78, the median ratio of the liquids' measured tensions to the calculated surface energies. On 46 pairs, changes were 0.73 J/m² off, against 0.84 for predicting none, but changes of substrate alone were no better than predicting none, and Fe, Co and Ni on silica came out about 1 J/m² too low. So the least change is supported only for a change of metal. A single contact angle, fitted to all pairs, does better, at 0.60. Pairs that reacted in the laboratory were left out, though some are allowed here, such as Ti on MgO. The angle was not scored, and the height and the barrier are unchecked. Three pairs that were found later, on Y₂O₃ and BaTiO₃, were missed by 0.4 to 0.6 J/m², and leave those figures nearly as they are. Only 16 of the listed crystals were compared, so the rest are unchecked, as are films of Sb, Bi and compounds.", "properties": {"work of adhesion": {"bar": "missed, with an error in a change of 0.73 J/m² where at most 0.45 was allowed, and 73% of signs right where 80% were needed", "least_change_taken_as_resolved": "0.8 J/m²"}}, "failed": {"a work of adhesion's change between two substrates": "an error in a change of 0.68 J/m², against a bar of 0.45 and 0.60 for predicting no change"}}, "known_limit": "The work to part is the strained film's, while the metal's surface energy is the unstrained one. The contact angle, the cap on the work of adhesion and any interface energy therefore mix the two, and may be biased where the strain changes the film's area by over 5%, as it does in this cell. The size of that bias wasn't calculated.", "work_of_adhesion_J_per_m2": 0.33, "work_to_part_J_per_m2": 0.33, "work_to_part_before_sides_relax_J_per_m2": 0.33, "work_to_part_by_PET_MAD_J_per_m2": 0.27, "given_back_as_sides_relax_J_per_m2": {"film": 0.0, "ceramic": 0.0}, "contact_angle_degrees": 107, "metal_surface_energy_J_per_m2": 0.47, "ceramic_surface_energy_mean_of_both_faces_J_per_m2": 0.68, "first_layer_above_highest_ceramic_atom_angstrom": 2.96, "first_layer_to_nearest_ceramic_atom": {"Tl–F": {"least_angstrom": 2.9, "mean_angstrom": 3.28, "film_atoms": 9, "film_atoms_near_the_least": 4, "near_means_within_angstrom": 0.35}, "Tl–Y": {"least_angstrom": 4.07, "mean_angstrom": 4.28, "film_atoms": 9, "film_atoms_near_the_least": 7, "near_means_within_angstrom": 0.35}, "Tl–O": {"least_angstrom": 4.54, "mean_angstrom": 4.81, "film_atoms": 9, "film_atoms_near_the_least": 7, "near_means_within_angstrom": 0.35}}, "in_the_top_angstrom_of_a_cell_of_the_bare_face": "1 F", "area_angstrom2": 86.9, "film_principal_strains": [-0.043, -0.043], "angle_as_laid_between_film_shortest_in_plane_bond_and_face_shortest_repeat_degrees": 19.1, "k_mesh": [3, 3, 1], "electron_barrier_with_HSE06_edges_eV": 2.64, "ceramic_HSE06_gap_on_its_mesh_eV": 6.66, "barrier_range_over_the_middle_atoms_eV": 0.08, "barrier_definition": "The bulk's HSE06 conduction edge, lined up on the electrostatic potential at the slab's middle atoms, less the slab's r²SCAN+rVV10 Fermi level. The range is the span of those atoms' line-ups. That span is between single sites of a thin, relaxed slab, and isn't the mean's error. In 173 test designs the innermost atoms alone moved the mean by at most about 0.25 eV.", "bulk_HSE06_and_r2SCAN_edges_seconds_on_16_CPUs": 13, "crystals": ["YOF is indexed in R-3m, with a = 3.786 Å, c = 18.834 Å, as DFT relaxed it. It started from the Crystallography Open Database's entry 2106385, which PET-MAD relaxed first."], "structure_relaxed_by_PET_MAD": {"cell_angstrom": [[-1.893, 9.836, 0.0], [-7.572, -6.558, 0.0], [0.0, 0.0, 33.842]], "elements": ["F", "F", "F", "F", "F", "F", "F", "Y", "Y", "Y", "Y", "Y", "Y", "Y", "O", "O", "O", "O", "O", "O", "O", "O", "O", "O", "O", "O", "O", "O", "Y", "Y", "Y", "Y", "Y", "Y", "Y", "F", "F", "F", "F", "F", "F", "F", "F", "F", "F", "F", "F", "F", "F", "Y", "Y", "Y", "Y", "Y", "Y", "Y", "O", "O", "O", "O", "O", "O", "O", "O", "O", "O", "O", "O", "O", "O", "Y", "Y", "Y", "Y", "Y", "Y", "Y", "F", "F", "F", "F", "F", "F", "F", "Tl", "Tl", "Tl", "Tl", "Tl", "Tl", "Tl", "Tl", "Tl", "Tl", "Tl", "Tl", "Tl", "Tl", "Tl", "Tl", "Tl", "Tl", "Tl", "Tl", "Tl", "Tl", "Tl", "Tl", "Tl", "Tl", "Tl", "Tl", "Tl", "Tl", "Tl", "Tl", "Tl", "Tl", "Tl", "Tl"], "positions_angstrom": [[-7.573, -0.001, 5.5], [-5.68, 3.278, 5.5], [-3.787, 6.556, 5.5], [-5.68, -3.28, 5.5], [-3.787, -0.001, 5.5], [-1.894, 3.278, 5.5], [-1.894, 9.835, 5.5], [-5.68, 1.092, 6.562], [-3.786, 4.37, 6.562], [-1.894, 7.649, 6.562], [-3.786, -2.187, 6.562], [-1.894, 1.092, 6.562], [-7.572, -2.187, 6.562], [-7.572, 4.37, 6.562], [-3.787, 2.185, 7.126], [-1.894, 5.464, 7.126], [-7.573, 2.185, 7.126], [-1.894, -1.094, 7.126], [-7.573, -4.373, 7.126], [-5.68, -1.094, 7.126], [-5.68, 5.464, 7.126], [-5.679, 1.092, 8.813], [-3.786, 4.371, 8.813], [-1.893, 7.65, 8.813], [-3.786, -2.187, 8.813], [-1.893, 1.092, 8.813], [-7.572, -2.187, 8.813], [-7.572, 4.371, 8.813], [-3.786, 2.185, 9.375], [-1.893, 5.464, 9.375], [-7.572, 2.185, 9.375], [-1.893, -1.094, 9.375], [-7.572, -4.372, 9.375], [-5.679, -1.094, 9.375], [-5.679, 5.464, 9.375], [-7.572, 0.0, 10.426], [-5.679, 3.279, 10.426], [-3.786, 6.558, 10.426], [-5.679, -3.279, 10.426], [-3.786, 0.0, 10.426], [-1.893, 3.279, 10.426], [0.0, 0.0, 10.426], [-3.786, 2.187, 11.837], [-1.894, 5.464, 11.837], [-7.572, 2.187, 11.837], [-1.894, -1.091, 11.835], [-7.574, -4.37, 11.836], [-5.68, -1.092, 11.835], [-5.679, 5.466, 11.835], [-7.574, 0.001, 12.849], [-5.681, 3.278, 12.85], [-3.79, 6.558, 12.849], [-5.68, -3.276, 12.849], [-3.786, -0.001, 12.85], [-1.895, 3.28, 12.852], [-1.894, 9.838, 12.849], [-5.679, 1.091, 13.435], [-3.79, 4.372, 13.438], [-1.897, 7.651, 13.433], [-3.788, -2.186, 13.438], [-1.894, 1.094, 13.438], [-7.574, -2.185, 13.438], [-7.573, 4.374, 13.435], [-7.576, 0.004, 15.143], [-5.684, 3.274, 15.145], [-3.789, 6.56, 15.144], [-5.679, -3.276, 15.144], [-3.786, -0.003, 15.145], [-1.895, 3.282, 15.147], [-1.889, 9.837, 15.144], [-5.677, 1.089, 15.674], [-3.791, 4.371, 15.677], [-1.899, 7.65, 15.671], [-3.789, -2.187, 15.68], [-1.894, 1.094, 15.677], [-7.574, -2.184, 15.676], [-7.573, 4.377, 15.674], [-3.788, 2.177, 16.837], [-1.903, 5.473, 16.84], [-7.574, 2.183, 16.852], [-1.888, -1.08, 16.839], [-7.569, -4.366, 16.837], [-5.693, -1.093, 16.837], [-5.675, 5.456, 16.834], [-8.263, 5.334, 19.663], [-3.186, 9.617, 19.608], [-9.468, 11.898, 19.572], [-5.677, 7.517, 19.9], [-4.369, 16.194, 19.634], [-8.751, 8.631, 19.628], [-6.986, 14.138, 19.634], [-3.78, 12.964, 19.745], [-6.288, 10.858, 19.678], [-9.461, 6.751, 22.677], [-4.41, 11.093, 22.683], [-8.836, 3.46, 22.658], [-6.951, 8.941, 22.718], [-3.764, 7.824, 22.71], [-10.098, 10.015, 22.658], [-6.323, 5.63, 22.712], [-5.065, 14.384, 22.675], [-7.577, 12.203, 22.663], [-8.152, 5.253, 25.584], [-3.104, 9.625, 25.584], [-9.414, 11.811, 25.584], [-5.628, 7.439, 25.584], [-4.366, 16.182, 25.584], [-8.783, 8.532, 25.584], [-6.89, 13.996, 25.584], [-3.735, 12.904, 25.584], [-6.259, 10.718, 25.584], [-9.414, 6.71, 28.342], [-4.366, 11.082, 28.342], [-8.783, 3.432, 28.342], [-6.89, 8.896, 28.342], [-3.735, 7.803, 28.342], [-10.045, 9.989, 28.342], [-6.259, 5.617, 28.342], [-4.997, 14.361, 28.342], [-7.521, 12.175, 28.342]]}, "structure_relaxed_by_DFT": {"cell_angstrom": [[-1.893, 9.836, 0.0], [-7.572, -6.558, 0.0], [0.0, 0.0, 33.842]], "elements": ["F", "F", "F", "F", "F", "F", "F", "Y", "Y", "Y", "Y", "Y", "Y", "Y", "O", "O", "O", "O", "O", "O", "O", "O", "O", "O", "O", "O", "O", "O", "Y", "Y", "Y", "Y", "Y", "Y", "Y", "F", "F", "F", "F", "F", "F", "F", "F", "F", "F", "F", "F", "F", "F", "Y", "Y", "Y", "Y", "Y", "Y", "Y", "O", "O", "O", "O", "O", "O", "O", "O", "O", "O", "O", "O", "O", "O", "Y", "Y", "Y", "Y", "Y", "Y", "Y", "F", "F", "F", "F", "F", "F", "F", "Tl", "Tl", "Tl", "Tl", "Tl", "Tl", "Tl", "Tl", "Tl", "Tl", "Tl", "Tl", "Tl", "Tl", "Tl", "Tl", "Tl", "Tl", "Tl", "Tl", "Tl", "Tl", "Tl", "Tl", "Tl", "Tl", "Tl", "Tl", "Tl", "Tl", "Tl", "Tl", "Tl", "Tl", "Tl", "Tl"], "positions_angstrom": [[-7.573, -0.001, 5.5], [-5.68, 3.278, 5.5], [-3.787, 6.556, 5.5], [-5.68, -3.28, 5.5], [-3.787, -0.001, 5.5], [-1.894, 3.278, 5.5], [-1.894, 9.835, 5.5], [-5.68, 1.092, 6.562], [-3.786, 4.37, 6.562], [-1.894, 7.649, 6.562], [-3.786, -2.187, 6.562], [-1.894, 1.092, 6.562], [-7.572, -2.187, 6.562], [-7.572, 4.37, 6.562], [-3.787, 2.185, 7.126], [-1.894, 5.464, 7.126], [-7.573, 2.185, 7.126], [-1.894, -1.094, 7.126], [-7.573, -4.373, 7.126], [-5.68, -1.094, 7.126], [-5.68, 5.464, 7.126], [-5.679, 1.092, 8.813], [-3.786, 4.371, 8.813], [-1.893, 7.65, 8.813], [-3.786, -2.187, 8.813], [-1.893, 1.092, 8.813], [-7.572, -2.187, 8.813], [-7.572, 4.371, 8.813], [-3.786, 2.185, 9.375], [-1.893, 5.464, 9.375], [-7.572, 2.185, 9.375], [-1.893, -1.094, 9.375], [-7.572, -4.372, 9.375], [-5.679, -1.094, 9.375], [-5.679, 5.464, 9.375], [-7.572, 0.0, 10.426], [-5.679, 3.279, 10.426], [-3.786, 6.558, 10.426], [-5.679, -3.279, 10.426], [-3.786, 0.0, 10.426], [-1.893, 3.279, 10.426], [0.0, 0.0, 10.426], [-3.786, 2.186, 11.809], [-1.894, 5.464, 11.809], [-7.573, 2.186, 11.808], [-1.894, -1.093, 11.808], [-7.573, -4.371, 11.809], [-5.68, -1.093, 11.808], [-5.68, 5.464, 11.808], [-7.574, -0.0, 12.858], [-5.681, 3.277, 12.858], [-3.789, 6.557, 12.857], [-5.68, -3.278, 12.858], [-3.787, -0.002, 12.858], [-1.895, 3.278, 12.859], [-1.894, 9.836, 12.858], [-5.68, 1.09, 13.421], [-3.789, 4.37, 13.422], [-1.896, 7.65, 13.421], [-3.788, -2.187, 13.422], [-1.894, 1.092, 13.422], [-7.574, -2.185, 13.422], [-7.573, 4.372, 13.421], [-7.576, 0.003, 15.11], [-5.683, 3.275, 15.109], [-3.788, 6.557, 15.106], [-5.682, -3.278, 15.107], [-3.787, -0.001, 15.106], [-1.895, 3.279, 15.107], [-1.891, 9.836, 15.109], [-5.679, 1.089, 15.676], [-3.79, 4.371, 15.677], [-1.899, 7.65, 15.676], [-3.788, -2.187, 15.68], [-1.895, 1.092, 15.677], [-7.574, -2.185, 15.678], [-7.572, 4.375, 15.676], [-3.784, 2.184, 16.735], [-1.9, 5.46, 16.738], [-7.575, 2.187, 16.749], [-1.896, -1.095, 16.736], [-7.578, -4.367, 16.736], [-5.68, -1.093, 16.736], [-5.682, 5.465, 16.733], [-8.213, 5.325, 19.703], [-3.15, 9.669, 19.738], [-9.462, 11.875, 19.64], [-5.676, 7.511, 19.75], [-4.411, 16.229, 19.702], [-8.813, 8.606, 19.738], [-6.957, 14.076, 19.744], [-3.781, 12.964, 19.644], [-6.297, 10.797, 19.71], [-9.463, 6.73, 22.634], [-4.417, 11.115, 22.642], [-8.822, 3.458, 22.642], [-6.943, 8.924, 22.668], [-3.78, 7.839, 22.665], [-10.092, 10.022, 22.646], [-6.299, 5.648, 22.667], [-5.032, 14.39, 22.64], [-7.571, 12.204, 22.645], [-8.156, 5.254, 25.562], [-3.108, 9.626, 25.562], [-9.418, 11.812, 25.562], [-5.632, 7.44, 25.562], [-4.37, 16.184, 25.562], [-8.787, 8.533, 25.562], [-6.894, 13.998, 25.562], [-3.739, 12.905, 25.562], [-6.263, 10.719, 25.562], [-9.418, 6.712, 28.32], [-4.37, 11.083, 28.32], [-8.787, 3.433, 28.32], [-6.894, 8.898, 28.32], [-3.739, 7.805, 28.32], [-10.049, 9.99, 28.32], [-6.263, 5.619, 28.32], [-5.001, 14.362, 28.32], [-7.525, 12.176, 28.32]]}, "run_times": ["search of a film's placings with PET-MAD (120 atoms): 63 s on 16 vCPUs (Intel Xeon).", "r²SCAN+rVV10 relaxation of a slab, 5 runs (36 to 120 atoms): 21 to 150 s each on 16 vCPUs (AMD EPYC).", "r²SCAN+rVV10 levels of a slab (120 atoms): 89 s on 16 vCPUs (Intel Xeon)."]}